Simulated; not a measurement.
{"formula": "C2H8CdCl3N", "space_group": "P2_1/c", "property": "spin–orbit splittings at the band edges", "method": {"name": "r²SCAN with spin–orbit coupling", "program": "dft", "known_error": "In our tests on 11 semiconductors with no atom heavier than tellurium, r²SCAN's split-off energies were typically 5% under the measured ones (in Carrier and Wei, arXiv:cond-mat/0403409), while its gaps are usually too narrow, and its spin splittings have had only one test against measurement (Sakano et al., arXiv:1205.3005)."}, "notes": ["The bands, and so the gap, were made self-consistent with spin–orbit coupling, with no atom moved.", "The crystal has an inversion, which with time reversal keeps every level twofold, so no band's spins are split.", "The remaining notes are on the crystal's structure and ground state.", "The gap in r²SCAN+rVV10 is typically 20 to 30% too narrow, by our tests."], "values": {"r²SCAN_gap_without_the_coupling_eV": 4.85, "r²SCAN_gap_with_the_coupling_eV": 4.84, "valence_top_at": "Γ", "conduction_bottom_at": "Γ", "valence_spin_splitting_meV": 0, "valence_spin_splitting_coefficient_α_eV_Å": 0, "conduction_spin_splitting_meV": 0, "conduction_spin_splitting_coefficient_α_eV_Å": 0}, "structure": {"cell": {"a": 8.474, "b": 13.033, "c": 6.676, "beta": 98.38}, "sites": [["N", "4e", 0.2227, 0.0567, 0.1819], ["H", "4e", 0.1133, 0.035, 0.4412], ["H", "4e", 0.1183, 0.0769, 0.0921], ["H", "4e", 0.1895, 0.1606, 0.412], ["H", "4e", 0.2368, 0.5211, 0.6659], ["H", "4e", 0.3232, 0.0568, 0.4879], ["H", "4e", 0.3435, 0.1926, 0.129], ["H", "4e", 0.3569, 0.0925, 0.9494], ["H", "4e", 0.4683, 0.0847, 0.1979], ["Cd", "4e", 0.2003, 0.7414, 0.0234], ["C", "4e", 0.2114, 0.0789, 0.3973], ["C", "4e", 0.3577, 0.1105, 0.1085], ["Cl", "4e", 0.0126, 0.1677, 0.7789], ["Cl", "4e", 0.1949, 0.5963, 0.2878], ["Cl", "4e", 0.4035, 0.6615, 0.8088]], "relaxed_in": "r²SCAN+rVV10", "starting_structure": "a calculated one from the Materials Project"}, "ground_state": {"method": "r²SCAN+rVV10", "program": "dft", "energy_above_hull_meV_per_atom": 62, "magnetic_order": "none"}, "notes_on_the_results": {"notes": ["Without the coupling, neither edge is a threefold level that lies clear of the other bands, so no split-off energy is given."]}, "run_times": {"this_property": ["r²SCAN single point, 2 runs (60 atoms): 10 s (20 k-points) and 18 s (60 k-points) on 16 vCPUs (AMD EPYC).", "r²SCAN single point with band energies, 2 runs (60 atoms, 20 k-points): 13 s (bands at 5 k-points) and 38 s (bands at 68 k-points) on 16 vCPUs (AMD EPYC).", "r²SCAN+SOC single point with band energies (60 atoms, 20 k-points, with a search for the band edges over many further k-points): 29 s on 16 vCPUs (AMD EPYC).", "Together these used 29 vCPU-minutes."]}}